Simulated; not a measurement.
{"film": "amorphous In–Ga–Zn oxide (In:Ga:Zn = 4:1:1)", "defect": "one H in an oxygen vacancy", "series": "Single H atoms in oxygen vacancies in amorphous In–Ga–Zn oxide (In:Ga:Zn = 4:1:1), from site to site", "method": "Plane-wave PAW DFT in our DFT code, at the one k-point (¼, ¼, ¼) and at the film's own fixed lattice. r²SCAN found the structures, with the middle of a smooth cutoff at 330 eV in the searches and then at 540 eV. HSE06, DD-PBE0 and HISS are single points at those structures, at 510 eV. DD-PBE0 has 1/ε∞ = 0.257 of exact exchange, by the film's calculated ε∞, and HISS is a double range-separated hybrid. An even number of electrons was relaxed without spin, and then tested for a lower magnetic state in r²SCAN, but in the hybrids only at saddles with a narrow gap. \"HSE06, relaxed\" is no single point, but has each structure converged again in HSE06. At each charge DFT relaxed starting structures about the site, and for a full shell that stayed there a learned potential proposed more. The lowest form at the site was taken, which needn't be the lowest in the cell. Where hops were searched, it then settled, step by step, into any lower minimum that it reaches with its electrons kept, either over less than 0.2 eV or, if that minimum is no hop away, by a way no higher than its lowest hop. Values are for the settled form unless they say otherwise. Only forms with the H on metal were searched, and a hydroxyl beside trapped electrons may lie lower. Further electrons count as the defect's if a metal within 4.2 Å of the H has a good share of them, so their trap may be a new bond beside it. Some starts at −1 moved metals or an O by 1 to 3 Å to make room for one, and how fast such a form arises is unknown. The learned potential followed up only the first round of those starts, and only where that gave a new or lower form. A formation energy has the Fermi level at the conduction edge, counts O from ½O₂ and H from ½H₂ at rest, and has Kumagai and Oba's correction for a charge's images. A level (q/q′) is the Fermi level at which those charges tie. Levels are counted from the same method's conduction edge in the perfect cell, with its atoms at rest, so a negative one is in the gap and a positive one in the band. That edge is at Γ, from a 2×2×2 mesh. Electrons that spread over more than a quarter of the atoms are the band's, and give no value. Atoms' shares and charges, lengths and harmonic wavenumbers are r²SCAN's. A free energy adds the ideal gas and three modes for each atom that comes or goes, and no other change in the film's vibrations or edges. To see whether the glass itself had relaxed, each full shell's form was undone, with any missing O put back in the best of up to 25 holes. A form one hop away wasn't, and may include such a gain. It's the end of one of the lowest few hops, and others may end lower. In, Ga and Zn count as bonded to O within 2.65, 2.35 and 2.5 Å, and to H within 2.45, 2.2 and 2.25. A bond to O is broken or made if it passes that by 0.15 Å on both sides. Coordinates are in Å from the O, the vacant site, the H or the middle of two H.", "film's_making": "The film is modelled by 7 cubic, periodic and stoichiometric cells of 174 atoms, with no surface and no hydrogen of their own. A learned potential cooled each from a melt, at 10 K/ps from 1,900 to 700 K, at no pressure. 1 more of this film's cells was dropped for beginning to crystallise. r²SCAN relaxed the cells to zero pressure, though a cube keeps a shear stress of about 1 GPa, and aged them: it put a vacancy (neutral, and +2) or a proton at each O, or a hydride beside each metal atom, relaxed, undid that and relaxed again, and kept any form that was over 0.04 eV lower with no O–O or metal–metal bond. A wider search can still find lower ones. A sputtered or ALD film isn't made so, and its structure may differ.", "known_errors": "At 34 sites r²SCAN's search was repeated with twice the effort and another seed. Of their 60 forms, 49 kept their energy within 0.05 eV. Seven came out lower, by up to 0.4 eV (about 30% of r²SCAN's gap), and four higher, by up to 0.75. Forms in five compositions were relaxed again in cells eight times as large, in r²SCAN at the lower cutoff and with no new search. Some bare vacancies then gave their electrons to the band, and fell by 0.4 to 1.5 eV (30% of r²SCAN's gap or more), so the small cell can hold forms that a film wouldn't. They were all three neutral ones whose filled level lay within 0.3 eV of the conduction edge, three of 13 from there to 0.7, and seven of nine at +1 within 0.6, but none of 13 deeper forms. With electrons kept at the defect, 39 levels moved by 0.05 eV (root mean square; 4% of that gap), and 81 formation energies by 0.06, but 20 others, in which more than five atoms move over 0.5 Å, by 0.18 (15%). At the same structures, 16 r²SCAN levels differed in VASP by 0.04 eV, and 40 formation energies by 0.07 (root mean squares; 3 and 5% of the gap). From each method's conduction edge, 29 levels lay on average 0.57 eV higher in r²SCAN than in the RPA with G₀W₀'s edge, and 0.40 higher in HSE06 (19 and 14% of G₀W₀'s gap). DD-PBE0's and HISS's differed from the RPA's by 2 and 5% of it (root mean squares), though their gaps are 17% wider. Those tests were made before starts that rearrange the film were added at −1. With about twice the starts, that form's energy then stayed within 0.05 eV at 11 of 16 sites, fell at two, by up to 0.7 eV (about half of r²SCAN's gap), and rose at three, by up to 0.5. In cells eight times as large, 20 forms with two electrons trapped beside one H were relaxed again too. Five of the nine whose filled level lay over r²SCAN's conduction edge or within 0.3 eV of it gave them to the band, but none of 11 deeper ones. With their electrons kept, their levels moved by 0.05 eV (root mean square; 3% of r²SCAN's gap). ", "lab_check": "We found no measured thermodynamic level or formation energy of this defect in an amorphous film, so those and their trends with composition are unchecked. In crystalline ZnO, r²SCAN makes H on an O site a shallow donor, as is observed. Five of hydrogen's harmonic wavenumbers in crystalline ZnO and In₂O₃ were 5.3% from measured ones in r²SCAN (root mean square, with the stretches' anharmonicity taken out), which just misses our bar of 5%. This defect's two were 8% low and 5% high. HSE06's gap of amorphous InGaZnO₄ is 21% under measured ones, and DD-PBE0's and HISS's are 8 to 9% over.", "cell": {"atoms": "In48 Ga12 Zn12 O102", "side_Å": 13.17, "film's_density_g/cm³": 6.37}, "site": "cell 6, site 170 (In3), an O that was chosen at random, apart from its cell's others", "that_O_in_the_perfect_film": {"its_metals_(and_how_many_O_each_has)": "In at 2.07 Å (6 O), In at 2.10 Å (6 O), In at 2.23 Å (6 O)", "Bader_charge_e": -1.28, "electron's_potential_energy_over_the_mean_at_O_eV": 0.69, "atoms_within_3.5_Å_xyz": "O 0.00 0.00 0.00; In 1.03 -1.67 0.65; In 0.51 1.45 1.43; In -1.85 0.52 -1.13; O -1.68 2.06 0.53; O 2.17 0.01 1.84; O -0.88 -0.52 -2.74; O -0.92 -2.16 1.80; In -2.11 -0.49 2.17; O -2.99 -0.72 0.23; O -0.66 2.26 -2.00; In 0.69 0.71 -2.96; O -0.64 0.72 2.98; O 2.19 -2.06 -1.08; O 2.47 0.98 -2.02; O 0.90 3.23 0.43; Zn 2.24 2.43 -0.88"}, "cell's_gap_eV": {"r²SCAN": 1.11, "HSE06": 2.15, "DD-PBE0": 2.91, "HISS": 3.1, "HSE06, relaxed": 2.23}, "calculated_static_permittivity_in_the_correction": 14.0, "charges": [{"charge": "+1", "starting_structures": "28", "hydrogen_is": "H on metal", "hydrogen": [{"nearest_O_Å": 2.608, "its_metals": "In at 1.85 Å (5 O), In at 2.19 Å (5 O)", "Bader_charge_e": -0.46}], "from_the_chosen_site_Å": 0.27, "film's_change": {"furthest_move": "Zn by 0.59 Å", "move_over_0.5_Å": "1 Zn", "bonds_broken": "1 Zn–O", "bonds_made": "1 Zn–O"}, "atoms_within_3.5_Å_xyz": "H 0.00 0.00 0.00; In 0.84 -1.56 0.53; In 0.43 1.64 1.39; O 1.99 0.11 1.68; O -1.84 1.98 0.34; In -2.29 0.73 -1.41; O -1.15 -2.05 1.61; O -1.07 -0.46 -2.68; O -0.80 0.77 2.78; O 1.97 -1.98 -1.20; In -2.34 -0.39 2.00; O -3.20 -0.60 0.02; O 2.22 1.01 -2.19; O 0.71 3.21 0.15; In 0.44 0.80 -3.17; O -0.96 2.31 -2.21; Zn 2.08 2.50 -1.09", "H's_wavenumbers_cm⁻¹": [1332, 810, 648], "formation_energy_eV": {"r²SCAN": 2.41, "HSE06": 2.38, "DD-PBE0": 2.72, "HISS": 2.98, "HSE06, relaxed": 2.43}, "of_which_the_images'_correction_in_r²SCAN_eV": 0.1, "to_add_for_a_free_energy_eV": {"for its O, against 0.2 bar of O₂": {"100 °C": -0.38}, "for its H, against 0.05 bar of H₂": {"100 °C": 0.29}, "note": "Those two gases can't be in equilibrium together. In H₂, water sets a far lower potential for O, which wasn't calculated."}}, {"charge": "0", "starting_structures": "5, of which 4 gave electrons to the conduction band", "hydrogen_is": "H on metal", "hydrogen": [{"nearest_O_Å": 2.284, "its_metals": "In at 1.85 Å (5 O), In at 1.96 Å (5 O)", "Bader_charge_e": -0.42}], "trapped_electrons": {"of_the_highest_filled_level": "In with 4 O has 27% (and gains 0.51 e), In with 5 O has 8% (and gains 0.17 e)", "closest_of_those_metals": "In–In at 3.40 Å, against 4.07 in the perfect film"}, "has_settled_at_another_O_site": {"its_metals_(and_how_many_O_each_has)": "In at 2.09 Å (6 O), In at 2.12 Å (6 O), In at 2.23 Å (6 O), In at 2.41 Å (6 O)", "Bader_charge_e": -1.31, "electron's_potential_energy_over_the_mean_at_O_eV": 0.14}, "from_the_chosen_site_Å": 1.22, "film's_change": {"furthest_move": "O by 2.94 Å", "move_over_0.5_Å": "13 O, 7 In, 1 Zn and 1 Ga", "bonds_broken": "16 In–O, 2 Ga–O and 1 Zn–O", "bonds_made": "7 In–O, 1 Ga–O and 3 Zn–O"}, "trapped_electrons'_Kohn–Sham_level_eV": {"r²SCAN": -0.19, "HSE06": -0.7, "DD-PBE0": -1.4, "HISS": -1.26, "HSE06, relaxed": -0.71}, "formation_energy_eV": {"r²SCAN": 5.7, "HSE06": 5.25, "DD-PBE0": 5.26, "HISS": 5.29, "HSE06, relaxed": 5.28}}, {"charge": "−1", "starting_structures": "103, of which 84 gave electrons to the conduction band, 5 trapped their charge elsewhere in the film and 1 went to another place or bonding", "hydrogen_is": "H on metal", "hydrogen": [{"nearest_O_Å": 2.532, "its_metals": "In at 1.83 Å (5 O), In at 2.16 Å (5 O)", "Bader_charge_e": -0.47}], "trapped_electrons": {"of_the_highest_filled_level": "In with 3 O has 20% (and gains 0.57 e), In with 4 O has 17% (and gains 0.55 e)", "closest_of_those_metals": "In–In at 2.84 Å, against 3.14 in the perfect film"}, "from_the_chosen_site_Å": 0.41, "film's_change": {"furthest_move": "O by 2.12 Å", "move_over_0.5_Å": "3 O, 1 Zn and 1 In", "bonds_broken": "5 In–O, 1 Ga–O and 1 Zn–O", "bonds_made": "4 In–O and 2 Zn–O"}, "atoms_within_3.5_Å_xyz": "H 0.00 0.00 0.00; In 0.84 -1.53 0.54; In 0.30 1.69 1.31; O 1.93 0.17 1.63; O -1.88 1.76 0.45; O -1.21 -2.02 1.51; In -2.22 0.75 -1.54; O -0.76 0.71 2.80; In -2.36 -0.28 1.81; O 1.90 -2.08 -1.17; In 0.15 0.41 -3.07; O 2.04 0.95 -2.36; O 0.65 3.24 0.03; O -3.27 -0.57 -0.11; Zn 1.95 2.44 -1.27", "H's_wavenumbers_cm⁻¹": [1402, 806, 643], "trapped_electrons'_Kohn–Sham_level_eV": {"r²SCAN": 0.02, "HSE06": -0.49, "DD-PBE0": -1.19, "HISS": -0.98, "HSE06, relaxed": -0.67}, "formation_energy_eV": {"r²SCAN": 4.64, "HSE06": 4.3, "DD-PBE0": 3.99, "HISS": 4.32, "HSE06, relaxed": 4.21}, "of_which_the_images'_correction_in_r²SCAN_eV": 0.05, "to_add_for_a_free_energy_eV": {"for its O, against 0.2 bar of O₂": {"100 °C": -0.38}, "for its H, against 0.05 bar of H₂": {"100 °C": 0.29}, "note": "Those two gases can't be in equilibrium together. In H₂, water sets a far lower potential for O, which wasn't calculated."}}], "level_(+1/−1)_from_the_conduction_edge_eV": {"r²SCAN": 1.12, "HSE06": 0.96, "DD-PBE0": 0.64, "HISS": 0.67, "HSE06, relaxed": 0.89}, "stable_charge_at_the_conduction_edge,_before_any_hop": {"r²SCAN": "+1", "HSE06": "+1", "DD-PBE0": "+1", "HISS": "+1", "HSE06, relaxed": "+1"}, "those_methods_agree_on_it": true, "formation_energy_of_this_site's_vacancy_with_no_H,_before_any_settling_elsewhere,_by_charge_eV": {"+2": {"r²SCAN": 2.37, "HSE06": 2.48, "DD-PBE0": 3.16, "HISS": 3.54, "HSE06, relaxed": 2.61}, "0": {"r²SCAN": 3.26, "HSE06": 3.01, "DD-PBE0": 3.05, "HISS": 3.46, "HSE06, relaxed": 2.97}}, "energy_of_filling_it_from_H₂,_for_each_H,_with_electrons_at_the_conduction_edge_eV": {"from charge 0 to +1": {"r²SCAN": -0.85, "HSE06": -0.63, "DD-PBE0": -0.33, "HISS": -0.49, "HSE06, relaxed": -0.54}, "from charge +2 to +1": {"r²SCAN": 0.04, "HSE06": -0.11, "DD-PBE0": -0.45, "HISS": -0.56, "HSE06, relaxed": -0.18}}, "notes": ["At charge 0, in r²SCAN, the highest filled level lies over the conduction edge or within 0.6 eV of it, so in a larger cell the band may take its electrons.", "At charge 0, the form given is a separate and much higher structure, and not the lowest charge's form with one electron fewer, so no level is taken from it.", "At charge −1, in r²SCAN, the highest filled level lies over the conduction edge or within 0.3 eV of it, so in a larger cell the band may take its electrons.", "At charge −1, the film doesn't go back once the defect is undone, but in r²SCAN stays 0.42 eV over where it began."], "note_on_the_runs": "A run of rough relaxations has up to four, with the time of all and the steps of the longest.", "run_times": ["rough r²SCAN relaxations of a search, in our DFT code, 15 runs (174 atoms): 60 to 440 s each on 8 vCPUs (AMD EPYC).", "relaxations with a learned potential, and not DFT (174 atoms): 5 s on one shared H100.", "rough r²SCAN relaxations of a search, in our DFT code, 43 runs (174 atoms): 111 to 3,511 s each on 4 vCPUs (AMD EPYC, AMD EPYC 9755, Intel Xeon).", "r²SCAN relaxation and single point, in our DFT code, 5 runs (174 atoms): 229 to 828 s each on 8 vCPUs (AMD EPYC, AMD EPYC 9755, Intel Xeon).", "single points in HSE06, DD-PBE0, HISS, with the search for lower states, in our DFT code, 2 runs (174 atoms): 40 to 47 s each on one H200.", "HSE06 relaxation and single point, in our DFT code, 2 runs (174 atoms): 30 to 34 s each on one H200.", "r²SCAN force constants by finite differences, in our DFT code, 3 runs (174 atoms): 252 to 368 s each on 8 vCPUs (AMD EPYC, AMD EPYC 9755).", "single points in HSE06, DD-PBE0, HISS, with the search for lower states, in our DFT code, 2 runs (174 atoms): 43 to 159 s each on one H100.", "HSE06 relaxation and single point, in our DFT code, 2 runs (174 atoms): 29 to 62 s each on one H100.", "the molecule O₂ in each method, in our DFT code (2 atoms): 58 s on one H200.", "the molecule H₂ in each method, in our DFT code (2 atoms): 136 s on one H200.", "single points in r²SCAN, HSE06, DD-PBE0, HISS, with the search for lower states, in our DFT code (174 atoms): 136 s on one H200.", "single points in HSE06, with the search for lower states, in our DFT code (174 atoms): 39 s on one H200."]}